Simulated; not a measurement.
{"formula": "AgGa5Se4S4", "space_group": "P-42m", "property": "electric field gradients and quadrupole couplings", "method": {"name": "r²SCAN", "program": "dft", "known_error": "In our tests on 74 crystals, 83 quadrupole couplings of various elements lay typically 10% from the measured ones, and within 25% four times in five, though small ones can be far off."}, "notes": ["The gradients are for atoms at rest. Vzz is the tensor's principal value of largest size. A coupling is the size of eQVzz/h, for the isotope's tabulated quadrupole moment Q (Stone, IAEA, INDC(NDS)-0833, 2021). A site's number counts its element's sites in the structure's order.", "The remaining notes are on the crystal's structure and ground state.", "r²SCAN puts Cu's and Ag's filled d levels too high, so such a compound's gap is typically 0.6 to 1.1 eV too narrow, and can close."], "values": {"sites": {"Ag": {"Vzz_1e21_V_per_m2": -5.83, "asymmetry": 0.0}, "Ga1": {"Vzz_1e21_V_per_m2": 0.29, "asymmetry": 0.0, "Vzz_axis": "along c", "isotope": "69Ga", "quadrupole_coupling_size_MHz": 1.21, "highest_NQR_line_MHz": 0.607}, "Ga2": {"Vzz_1e21_V_per_m2": -5.0, "asymmetry": 0.44, "Vzz_axis": "at right angles to c", "isotope": "69Ga", "quadrupole_coupling_size_MHz": 20.7, "highest_NQR_line_MHz": 10.7}, "Se": {"Vzz_1e21_V_per_m2": -29.6, "asymmetry": 0.39}, "S": {"Vzz_1e21_V_per_m2": -10.6, "asymmetry": 0.07, "isotope": "33S", "quadrupole_coupling_size_MHz": 17.9, "highest_NQR_line_MHz": 8.94}}}, "structure": {"cell": {"a": 5.365, "c": 11.431}, "sites": [["Ag", "1a", 0, 0, 0], ["Ga", "1b", 0.5, 0.5, 0.5], ["Ga", "4m", 0, 0.5, 0.2694], ["Se", "4n", 0.2672, 0.2672, 0.146], ["S", "4n", 0.243, 0.243, 0.606]], "relaxed_in": "r²SCAN", "starting_structure": "a calculated one, made by putting other elements into a structure from the Materials Project or the Crystallography Open Database and relaxing it with the learned potential PET-OMat"}, "ground_state": {"method": "r²SCAN", "program": "dft", "energy_above_hull_meV_per_atom": 13, "magnetic_order": "none"}, "notes_on_the_results": {"notes": ["By Löwdin's projections, Ga1's p orbital along the axis of Vzz holds 0.55 electrons, and the two across it 0.55 each on average; Ga2's p orbital along the axis of Vzz holds 0.59 electrons, and the two across it 0.54 each on average. These counts move charge from anions to cations, so they compare only between sites with like neighbours, and to about 0.03 electron. In our tests an imbalance of under 0.2 electron followed the gradient poorly."]}, "run_times": {"this_property": ["r²SCAN single point with electric field gradients (14 atoms, 128 k-points): 23 s on 4 vCPUs (AMD EPYC).", "r²SCAN single point (14 atoms, 128 k-points): 31 s on 4 vCPUs (AMD EPYC).", "Together these used 3.6 vCPU-minutes."]}}